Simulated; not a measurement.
{"formula": "Ca2NiAl3", "space_group": "P6_3/mmc", "property": "optical response and colour of a metal", "method": {"name": "r²SCAN", "program": "dft", "known_error": "In our tests on 21 metals, its reflectance near 633 nm missed the measured one by 4 percentage points in the median, but by 19 to 28 in copper, TiN and AuAl₂, and in an earlier test by 38 in VN."}, "notes": ["The spectrum is that of independent particles, without local fields or spin–orbit coupling. The free electrons' damping isn't calculated, but taken as 0.1 eV. The transitions between bands are smeared by 0.1 eV, and their lifetimes, which would smooth peaks and dips, are left out.", "A reflectance is a flat surface's at normal incidence, and the colour is that of its mirror reflection in daylight. They and ε are means over polarisations. The film is free-standing and has that mean ε, and the sunlight is AM1.5G. The sphere is far smaller than the wavelength, and a value for a range is a mean over photon energy. The dip is the lowest clear local minimum from 390 to 750 nm, and its place is only rough.", "The lowest plasmon is taken as the first energy at which ε₁ rises through zero with an ε₂ under 2, or under 5 if that zero is sharp. The strongest peak of energy loss can lie far higher. Over 8 eV ε₁ often grazes zero, so the plasmon can be many eV wide, and another zero could have counted. Its energy hasn't been tested against measurement."], "values": {"unscreened_plasma_energy_of_free_electrons_eV": 3.44, "least_unscreened_plasma_energy_over_polarisations_eV": 2.81, "polarisation_of_plasmon_and_onset": "across c", "lowest_plasmon_eV": 13.33, "interband_onset_eV": null, "reflectance_percent": {"450 nm": 59, "550 nm": 53, "633 nm": 55, "650 nm": 55}, "permittivity_at_633_nm": {"ε1": -3.1, "ε2": 21}, "dip_in_reflectance": {"wavelength_nm": 540, "reflectance_percent": 53}, "interband_ε2": {"0.5 eV": 41, "0.75 eV": 38, "1 eV": 30, "1.25 eV": 30, "1.5 eV": 27, "2 eV": 20, "3 eV": 12, "5 eV": 5.7}, "plasmonic_quality_−ε1/ε2_at_633_nm": 0.15, "colour_CIELAB": {"L*": 79, "a*": 1, "b*": -4, "C*": 4}, "sunlight_absorbed_by_an_opaque_piece_percent": 42, "daylight_through_a_10_nm_film_percent": 25, "width_of_hyperbolic_range_eV": 0.0, "absorption_of_a_small_sphere_in_water_um2_per_um3": {"400 to 700 nm": 16, "700 to 1350 nm": 5.4}, "mean_interband_ε2_from_800_to_2500_nm": 33}, "structure": {"cell": {"a": 5.591, "c": 8.58}, "sites": [["Ca", "4f", "1/3", "2/3", 0.0567], ["Ni", "2a", 0, 0, 0], ["Al", "6h", 0.841, 0.682, 0.25]], "relaxed_in": "r²SCAN", "starting_structure": "a calculated one from the Alexandria database"}, "ground_state": {"method": "r²SCAN", "program": "dft", "energy_above_hull_meV_per_atom": 36, "magnetic_order": "none"}, "notes_on_the_results": {"notes": ["The free electrons' plasma energy is 3.44 eV (3.7 across c and 2.8 along c). The plasmon is given for light polarised across c, where the crystal conducts best. That polarisation's ε₁ first rises through zero at 0.76 eV, but with an ε₂ of 32 that is too damped to count as a plasmon. The lowest zero that is sharp, or has little loss, is the plasmon at 13.33 eV.", "For light polarised across c, the ε₂ of the transitions between bands is already over 1 at 0.3 eV, the lowest energy that is looked at, so no onset is given. A clear window, in which it stays under 1 just above the plasmon, is looked for only where the plasmon lies under 5 eV.", "At 633 nm, by axis, ε is −6.7 + 25i across c and 4.1 + 12i along c. Depending on the polarisation, it reflects 62% across c and 41% along c, a contrast of 21 points.", "The absorption of a small sphere of it in water has no strong, clear peak between 0.5 and 5 eV, but rises to 89 μm² per μm³ by 5 eV. The sphere's plasmon needs ε₁ near −3.5 and a small ε₂.", "From 0.76 eV to 1.57 eV, ε₁ is negative for one polarisation and positive for another, and that is the widest of several such stretches. But to count as hyperbolic it has to be larger in size than ε₂ in both, and no such range is 0.05 eV wide. Within that stretch it comes nearest at 1.20 eV, where ε is 10 + 31i across c and −8.9 + 27i along c."]}, "run_times": {"this_property": ["r²SCAN single point with independent-particle optics (12 atoms, 320 k-points, 148 bands, k·p interpolation between the k-points): 80 s on 4 vCPUs (AMD EPYC)."]}}